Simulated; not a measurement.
{"formula": "Gd2Co2Al", "space_group": "Immm", "property": "Bader charges", "method": {"name": "r²SCAN, with Bader's analysis of the density", "program": "our DFT code", "known_error": "In our tests on over 100 crystals, our DFT code's and VASP's mean charges of an element differed by 0.01 e in the median, and by about 0.3 e at most, in perchlorates, where our DFT code's match a calculation with all the electrons."}, "notes": ["A Bader charge is not an oxidation state: in a salt it's usually smaller, and in an alloy it also counts how the atoms share the space.", "Our own script averages the atoms' charges, and gives any maximum of the density on a bond between two like atoms of a non-metal or metalloid to those atoms.", "Electrons between the atoms, as in an electride, count as an atom's unless the density has a maximum there.", "The remaining notes are on the crystal's structure and ground state.", "r²SCAN puts the magnetic metals Cr, Fe and Co too low in energy beside many of their compounds, so one that has been made can seem unstable, most of all where that element is among its competing phases.", "r²SCAN can give a metal moments that are too large, or that the real one lacks, and can choose the wrong order."], "structure": {"cell": {"a": 4.157, "b": 5.326, "c": 8.674}, "sites": [["Gd", "4i", 0, 0, 0.2958], ["Co", "4g", 0, 0.2845, 0], ["Al", "2b", 0, 0.5, 0.5]], "relaxed_in": "r²SCAN", "starting_structure": "a measured one from the Crystallography Open Database"}, "values": {"mean_charges_e": {"Gd": 1.26, "Co": -1.35, "Al": 0.17}, "mean_basin_volumes_Å3": {"Gd": 18.7, "Co": 20.7, "Al": 17.3}}, "ground_state": {"method": "r²SCAN", "program": "our DFT code", "energy_above_hull_meV_per_atom": 32, "magnetic_order": "ferrimagnetic"}, "run_times": {"this_property": ["Our DFT code, r²SCAN single point with Bader charges (5 atoms, 864 k-points, spin-polarised): 83 s on 4 vCPUs (AMD EPYC)."]}}